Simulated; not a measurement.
{"material": "amorphous Dy₀.₉Si₀.₁O₁.₅₅ on 4H-SiC", "family": "amorphous insulators on GaN and silicon carbide", "design": {"channel": "4H-SiC", "host": "Dy", "guest": "Si", "share": 0.1, "nitrogen": 0}, "what": "one cell of amorphous Dy₀.₉Si₀.₁O₁.₅₅", "formula": "Dy36O62Si4", "method": "Quenched from the melt with the learned potential PET-MAD, which also gave the vibrations, and relaxed with its cell in r²SCAN (our DFT code). The gap with vibrations is from one snapshot, so its difference from the gap at rest is noisy. A gap is at Γ. It passes over one filled level for every 20 anions, and up to as many empty ones that are spread over fewer than ten atoms. The optical permittivity is from r²SCAN in VASP.", "check_against_measurements": {"summary": "Barriers for holes were compared with 18 photoemission values from three groups, mostly of simple oxides on GaN. A change of insulator within one group's values was 0.63 eV off, against 1.03 eV for predicting no change, but among the metal oxides alone it was hardly better than predicting no change. Barriers for electrons failed the same check (1.6 eV off, no better than no change), and oxynitrides, the interface's own dipole and the other properties are unchecked.", "properties": {"barrier for holes": {"bar": "missed, with an error in a change of 0.63 eV, where 0.5 was allowed and predicting no change gives 1.03", "least_change_taken_as_resolved": "0.65 eV"}}, "failed": {"barrier for electrons": "an error in a change of 1.63 eV, against a bar of 0.50 and 1.60 for predicting no change"}}, "known_limit": "Against 12 measured cases on GaN and SiC, ten of this method's conduction edges were within about 0.8 eV, as often high as low. MgO's was about 3 eV too low, and that of an oxide of Al and Ti 1.5 eV too high. So a change in the barrier for electrons between insulators was no better than predicting none. Where our DFT code holds a lanthanide's 4f shell in the core, it uses pslibrary's PAW files with an added f projector. That projector was set by agreement with VASP, so a repeat in VASP isn't wholly independent.", "caveats": ["The learned potential treated Dy as Y. DFT has Dy with its 4f shell in the core, so the edges leave out any 4f levels.", "By our own rule, a cell is partly crystallised if its cations' strongest Bragg peak is over half a perfect crystal's. Glassy ones have 0.15 to 0.4 of it, and some lie between.", "The hybrid's gaps of these glasses can miss those of real films by about 2 eV either way. Silica's is 9.9 eV against a measured 8.9 (Afanas'ev and Stesmans, 2000), and MgO's barriers on GaN are 2.3 eV for holes and 0.1 for electrons, against a measured 1.2 and 2.8 (Supardan and colleagues, 2019)."], "quench_ps": 14.1, "partly_crystallised": false, "density_g_cm3": 7.641, "optical_permittivity_zz": 3.662, "gap_ev": {"r2scan": 3.818, "hse06": 4.833, "dielectric_dependent_pbe0": 5.772, "dielectric_dependent_pbe0_with_vibrations": 5.471}, "cations": {"Dy": {"anions_around": 6.333, "median_bond_angstrom": 2.288}, "Si": {"anions_around": 4.0, "median_bond_angstrom": 1.632}}, "largest_force_left_ev_angstrom": 0.043, "structure_from_learned_potential": {"lattice_angstrom": [[11.512, 0.0, 0.0], [0.0, 11.512, 0.0], [0.0, 0.0, 11.512]], "sites_fractional": [["O", 0.1933, 0.606, 0.9674], ["O", 0.3224, 0.8727, 0.8732], ["Si", 0.7127, 0.3605, 0.707], ["O", 0.9527, 0.0009, 0.1907], ["Dy", 0.8342, 0.1323, 0.6443], ["Dy", 0.8988, 0.3887, 0.8933], ["O", 0.6159, 0.8979, 0.8795], ["Dy", 0.1236, 0.2252, 0.7694], ["O", 0.6499, 0.6868, 0.7708], ["O", 0.1729, 0.1106, 0.6011], ["Dy", 0.7807, 0.827, 0.8281], ["O", 0.6741, 0.0349, 0.5489], ["Dy", 0.6631, 0.0842, 0.9028], ["O", 0.589, 0.4192, 0.7413], ["O", 0.7464, 0.2577, 0.7988], ["Dy", 0.0674, 0.7174, 0.053], ["Dy", 0.8207, 0.8616, 0.1446], ["Dy", 0.4116, 0.2879, 0.8286], ["O", 0.6141, 0.5278, 0.5123], ["Dy", 0.5243, 0.6484, 0.3629], ["O", 0.8126, 0.4611, 0.7119], ["Dy", 0.0125, 0.7502, 0.5857], ["Dy", 0.0115, 0.4517, 0.5952], ["Dy", 0.297, 0.7088, 0.5636], ["O", 0.478, 0.6916, 0.9599], ["O", 0.8419, 0.7961, 0.649], ["O", 0.9084, 0.6879, 0.1623], ["O", 0.9508, 0.7774, 0.4123], ["O", 0.3716, 0.5657, 0.4498], ["O", 0.8205, 0.0184, 0.8017], ["Dy", 0.8016, 0.8982, 0.4569], ["O", 0.9734, 0.2142, 0.8837], ["O", 0.771, 0.0489, 0.0497], ["Dy", 0.752, 0.4306, 0.4171], ["O", 0.5623, 0.4964, 0.0751], ["O", 0.1391, 0.8906, 0.1052], ["O", 0.405, 0.8726, 0.6424], ["O", 0.4031, 0.4694, 0.8914], ["O", 0.948, 0.2455, 0.2729], ["O", 0.9983, 0.3843, 0.0832], ["Dy", 0.5843, 0.197, 0.4847], ["Dy", 0.2742, 0.8082, 0.2625], ["Dy", 0.5147, 0.9155, 0.5033], ["Dy", 0.4562, 0.4584, 0.5957], ["O", 0.9146, 0.8381, 0.9678], ["O", 0.8747, 0.4676, 0.2606], ["O", 0.2875, 0.3642, 0.6704], ["Dy", 0.2405, 0.9627, 0.7132], ["O", 0.1001, 0.475, 0.4199], ["Dy", 0.5905, 0.5418, 0.8926], ["Dy", 0.1767, 0.3033, 0.0743], ["O", 0.7776, 0.5282, 0.9568], ["O", 0.2282, 0.2317, 0.3821], ["O", 0.4169, 0.6998, 0.1954], ["O", 0.1652, 0.8459, 0.586], ["O", 0.1301, 0.6077, 0.6385], ["O", 0.1611, 0.0098, 0.3024], ["O", 0.7842, 0.3107, 0.123], ["Dy", 0.3283, 0.2078, 0.5607], ["Dy", 0.271, 0.4229, 0.361], ["O", 0.3925, 0.7993, 0.4126], ["O", 0.987, 0.2576, 0.5969], ["O", 0.692, 0.2639, 0.3391], ["Dy", 0.7459, 0.5812, 0.1322], ["O", 0.1185, 0.111, 0.0899], ["O", 0.0497, 0.4232, 0.7825], ["Si", 0.4739, 0.1525, 0.0693], ["O", 0.5208, 0.1663, 0.2017], ["Dy", 0.2264, 0.5127, 0.802], ["Dy", 0.0603, 0.1506, 0.4486], ["O", 0.6424, 0.5102, 0.2847], ["Si", 0.9078, 0.3508, 0.1862], ["O", 0.8796, 0.5602, 0.502], ["O", 0.3122, 0.1269, 0.8027], ["O", 0.6421, 0.7694, 0.4746], ["O", 0.9161, 0.0422, 0.5005], ["Dy", 0.7291, 0.6408, 0.6077], ["O", 0.4348, 0.3326, 0.445], ["O", 0.2952, 0.417, 0.1743], ["Dy", 0.2704, 0.0126, 0.9781], ["O", 0.5425, 0.2449, 0.9867], ["Dy", 0.9956, 0.6122, 0.3253], ["O", 0.4926, 0.2304, 0.654], ["O", 0.3882, 0.6207, 0.6996], ["O", 0.3354, 0.1771, 0.0824], ["O", 0.4326, 0.0773, 0.4434], ["O", 0.2244, 0.3244, 0.9027], ["Dy", 0.7916, 0.1277, 0.229], ["Dy", 0.3654, 0.5629, 0.0607], ["Dy", 0.3396, 0.1054, 0.2817], ["Dy", 0.5083, 0.8363, 0.0744], ["O", 0.7391, 0.9593, 0.2925], ["Dy", 0.4727, 0.7833, 0.7961], ["O", 0.4927, 0.0312, 0.0036], ["O", 0.3654, 0.9454, 0.1708], ["O", 0.1471, 0.6723, 0.2233], ["O", 0.7245, 0.2994, 0.578], ["Si", 0.0913, 0.0039, 0.1799], ["Dy", 0.5968, 0.3489, 0.1803], ["O", 0.6676, 0.7558, 0.1342], ["Dy", 0.9579, 0.0405, 0.9483], ["O", 0.1136, 0.0171, 0.8487]]}, "structure_after_r2scan": {"lattice_angstrom": [[11.432, 0.221, -0.007], [0.221, 11.583, 0.205], [-0.007, 0.205, 11.421]], "sites_fractional": [["O", 0.1892, 0.6107, 0.9644], ["O", 0.3413, 0.8779, 0.8861], ["Si", 0.6992, 0.3519, 0.7102], ["O", 0.9482, 0.0075, 0.1796], ["Dy", 0.8592, 0.1468, 0.668], ["Dy", 0.8953, 0.3871, 0.8904], ["O", 0.6143, 0.8913, 0.8797], ["Dy", 0.1303, 0.2275, 0.7682], ["O", 0.6525, 0.6838, 0.7678], ["O", 0.1789, 0.1132, 0.6024], ["Dy", 0.7817, 0.8199, 0.8305], ["O", 0.6656, 0.0209, 0.5516], ["Dy", 0.6568, 0.0788, 0.8948], ["O", 0.5713, 0.4081, 0.7415], ["O", 0.7319, 0.2471, 0.8036], ["Dy", 0.0647, 0.7235, 0.0556], ["Dy", 0.8127, 0.864, 0.1503], ["Dy", 0.4124, 0.2887, 0.8278], ["O", 0.6143, 0.5276, 0.5124], ["Dy", 0.5272, 0.654, 0.3581], ["O", 0.791, 0.4544, 0.723], ["Dy", 0.0167, 0.7519, 0.5921], ["Dy", 0.0265, 0.4526, 0.5873], ["Dy", 0.2992, 0.717, 0.5618], ["O", 0.4847, 0.6836, 0.9542], ["O", 0.8414, 0.7906, 0.6513], ["O", 0.9041, 0.6895, 0.1649], ["O", 0.956, 0.7774, 0.4176], ["O", 0.3699, 0.5735, 0.4425], ["O", 0.8204, 0.0084, 0.8037], ["Dy", 0.8051, 0.9085, 0.4712], ["O", 0.9571, 0.203, 0.8443], ["O", 0.7632, 0.0493, 0.0476], ["Dy", 0.7533, 0.4248, 0.4194], ["O", 0.5663, 0.4956, 0.0717], ["O", 0.1359, 0.8942, 0.1086], ["O", 0.4019, 0.8716, 0.6374], ["O", 0.3978, 0.4686, 0.8917], ["O", 0.9436, 0.2405, 0.2763], ["O", 0.9954, 0.3715, 0.0783], ["Dy", 0.5901, 0.1884, 0.4915], ["Dy", 0.2714, 0.8066, 0.2574], ["Dy", 0.5146, 0.9141, 0.4977], ["Dy", 0.4518, 0.464, 0.5898], ["O", 0.9138, 0.8401, 0.9719], ["O", 0.8773, 0.4661, 0.2589], ["O", 0.2844, 0.3648, 0.668], ["Dy", 0.2448, 0.9656, 0.7197], ["O", 0.1048, 0.4728, 0.4129], ["Dy", 0.5937, 0.5348, 0.8864], ["Dy", 0.1851, 0.3078, 0.0814], ["O", 0.7824, 0.5338, 0.9558], ["O", 0.2304, 0.2357, 0.3734], ["O", 0.4132, 0.7003, 0.1886], ["O", 0.1632, 0.849, 0.6043], ["O", 0.1375, 0.6065, 0.6322], ["O", 0.1557, 0.0127, 0.305], ["O", 0.778, 0.3171, 0.1252], ["Dy", 0.3311, 0.2112, 0.5565], ["Dy", 0.2787, 0.428, 0.3551], ["O", 0.3921, 0.8044, 0.4067], ["O", 0.997, 0.2651, 0.5913], ["O", 0.6918, 0.2644, 0.3435], ["Dy", 0.7426, 0.5814, 0.1311], ["O", 0.1222, 0.1183, 0.0912], ["O", 0.0452, 0.4272, 0.7828], ["Si", 0.4819, 0.1527, 0.0715], ["O", 0.5328, 0.1604, 0.2032], ["Dy", 0.2226, 0.5132, 0.8038], ["Dy", 0.0606, 0.1533, 0.4453], ["O", 0.6405, 0.509, 0.2852], ["Si", 0.9044, 0.3483, 0.1861], ["O", 0.8806, 0.5517, 0.5024], ["O", 0.3105, 0.1302, 0.8115], ["O", 0.6449, 0.7674, 0.4706], ["O", 0.9183, 0.0493, 0.5144], ["Dy", 0.7308, 0.6392, 0.6035], ["O", 0.4378, 0.3372, 0.4439], ["O", 0.313, 0.4155, 0.1707], ["Dy", 0.2746, 0.0208, 0.9823], ["O", 0.5432, 0.2446, 0.9831], ["Dy", 0.9919, 0.6139, 0.3272], ["O", 0.4929, 0.2168, 0.6573], ["O", 0.3928, 0.6227, 0.6962], ["O", 0.3417, 0.1795, 0.0881], ["O", 0.4348, 0.0817, 0.4415], ["O", 0.2206, 0.3259, 0.9052], ["Dy", 0.7839, 0.1297, 0.2245], ["Dy", 0.3669, 0.5662, 0.0548], ["Dy", 0.3372, 0.1007, 0.2804], ["Dy", 0.5007, 0.8355, 0.0613], ["O", 0.7436, 0.9629, 0.2997], ["Dy", 0.4792, 0.7806, 0.7907], ["O", 0.4962, 0.0329, 0.0058], ["O", 0.3607, 0.9454, 0.1664], ["O", 0.1457, 0.6706, 0.2252], ["O", 0.7248, 0.295, 0.5823], ["Si", 0.0885, 0.0096, 0.1792], ["Dy", 0.5855, 0.3523, 0.1904], ["O", 0.661, 0.7587, 0.1414], ["Dy", 0.9531, 0.0352, 0.9472], ["O", 0.1171, 0.0154, 0.8558]]}, "run_times": ["r²SCAN and HSE06 on the channel's crystal in our DFT code (8 atoms): 8 s on 16 vCPUs (Intel Xeon).", "melt, quench and vibrations of the glass with PET-MAD, 6 runs (102 atoms): 1,871 to 2,344 s each on 4 vCPUs (AMD EPYC, Intel Xeon).", "r²SCAN relaxation of the glass in our DFT code, 6 runs (102 atoms): 235 to 372 s each on 16 vCPUs (AMD EPYC, Intel Xeon).", "levels of the glass in our DFT code, once with HSE06 and twice with dielectric-dependent PBE0, 6 runs (102 atoms): 291 to 630 s each on 16 vCPUs (AMD EPYC, Intel Xeon).", "melt and quench of the insulator on the channel with PET-MAD, 10 runs (272 atoms): 1,136 to 2,006 s each on 16 vCPUs (AMD EPYC).", "r²SCAN relaxation of the stack in our DFT code, 10 runs (368 atoms): 207 to 500 s each on 16 vCPUs (Intel Xeon)."]}